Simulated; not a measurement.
{"formula": "Na2HgCdF8", "space_group": "P-1", "property": "relaxed structure and formation energy", "method": {"name": "r²SCAN", "program": "dft", "known_error": "On oxides and halides in our tests, it missed measured formation enthalpies by 0.07 eV per atom and volumes by 1% on average. Its competing phases and elements may have used any of our builds. Put on one zero, their energies agreed within 0.13 meV per atom in nine of ten, but about one magnetic run in fifty ended in another state."}, "notes": ["A learned potential took the relaxation's first steps, and DFT finished it. No distortion of lower symmetry was looked for, except any that an order of spins or orbitals brings, so the crystal may be unstable against one.", "The values with spin–orbit coupling rest on a further run, with no atom moved and the spins started along c. All the others leave it out.", "The hull is built from a list of measured and predicted phases of these elements, in the same method. Most of those were relaxed by a learned potential and then loosely by DFT, which in a few left the potential's cell as it was.", "The states at the Fermi level are averaged over about 0.1 eV.", "A label such as F1 counts that element's sites, in the structure's order.", "The formation energy is relative to bcc Na, solid Hg, hcp Cd and F₂ molecules.", "Our list of phases has no other structure of this formula, so none was compared.", "Without a U, r²SCAN can turn an insulating oxide or halide with moments into a metal.", "r²SCAN can give a metal moments that are too large, or that the real one lacks, and can choose the wrong order."], "caution": "Some of these results are doubtful; see the notes after them.", "values": {"formation_energy_eV_per_atom": -2.039, "energy_above_hull_meV_per_atom": 34, "cohesive_energy_eV_per_atom": 2.93, "band_gap_eV": 0.0, "states_at_fermi_level_per_eV_per_atom": 0.19, "unenhanced_sommerfeld_coefficient_mJ_per_K2_per_mol_of_atoms": 0.46, "density_g_per_cm3": 5.29, "volume_Å3_per_atom": 13.38, "magnetic_order": "ferrimagnetic", "kind_of_order_is_decided_in_this_method": false, "net_moment_μB_per_formula_unit": 0.0, "formation_energy_with_spin_orbit_eV_per_atom": -2.044, "band_gap_with_spin_orbit_eV": 0.0, "states_at_fermi_level_with_spin_orbit_per_eV_per_atom": 0.22, "dimensions_of_bonding": 3, "is_polar": false, "nearest_neighbours_Å": {"Hg–F": 2.04, "Cd–F": 2.1, "Na–F": 2.31}, "neighbours": {"Na": "8 F at 2.31 to 2.50 Å [NaF₈ cube]", "Hg": "8 F (4 at 2.04 and 4 at 2.66 Å) [HgF₄ square, angles 82 to 98°]", "Cd": "8 F (4 at 2.10, 2 at 2.57 and 2 at 2.61 Å) [distorted CdF₈ cube]", "F1": "1 Cd at 2.10 Å, 2 Na at 2.31 and 2.36 Å and 1 Hg at 2.66 Å", "F2": "1 Hg at 2.04 Å, 2 Na at 2.40 and 2.50 Å and 1 Cd at 2.61 Å", "F3": "2 Hg at 2.04 and 2.66 Å and 2 Na at 2.41 and 2.49 Å", "F4": "2 Cd at 2.10 and 2.57 Å and 2 Na at 2.32 and 2.39 Å"}, "shortest_distances_of_other_pairs_Å": {"Na–Cd": 3.51, "Na–Hg": 3.62, "Na–Na": 3.74, "Hg–Hg": 3.86, "Cd–Cd": 3.86, "Hg–Cd": 3.88}, "lowest_mixture_of_other_formulas": [{"formula": "NaHgF4", "space_group": "I4/mcm", "share_of_atoms": 0.5, "formation_energy_eV_per_atom": -1.907, "structure_is_by_analogy": true}, {"formula": "CdF2", "space_group": "Fm-3m", "share_of_atoms": 0.25, "formation_energy_eV_per_atom": -2.495, "structure_is_from": "the Materials Project"}, {"formula": "NaF", "space_group": "Fm-3m", "share_of_atoms": 0.167, "formation_energy_eV_per_atom": -2.951, "structure_is_from": "the Materials Project"}, {"formula": "F2", "space_group": "C2/c", "share_of_atoms": 0.083, "formation_energy_eV_per_atom": -0.048, "structure_is_from": "the Materials Project"}], "energy_above_that_mixture_meV_per_atom": 34}, "structure": {"cell": {"a": 3.86, "b": 5.425, "c": 7.762, "alpha": 83.59, "beta": 88.55, "gamma": 83.7}, "sites": [["Na", "2i", 0.4986, 0.4929, 0.2597], ["Hg", "1a", 0, 0, 0], ["Cd", "1b", 0, 0, 0.5], ["F", "2i", 0.0437, 0.2469, 0.2745], ["F", "2i", 0.0586, 0.2268, 0.7756], ["F", "2i", 0.4399, 0.7596, 0.9774], ["F", "2i", 0.4635, 0.766, 0.4705]], "relaxed_in": "r²SCAN", "before_relaxation": {"source": "a calculated one from the Alexandria database", "space_group": "P-1", "cell": {"a": 3.959, "b": 5.518, "c": 7.962, "alpha": 83.93, "beta": 88.62, "gamma": 83.99}, "sites": [["Na", "2i", 0.4984, 0.4891, 0.2619], ["Hg", "1a", 0, 0, 0], ["Cd", "1b", 0, 0, 0.5], ["F", "2i", 0.0428, 0.247, 0.2748], ["F", "2i", 0.06, 0.2287, 0.7791], ["F", "2i", 0.4349, 0.7583, 0.9784], ["F", "2i", 0.4604, 0.7632, 0.4706]]}}, "notes_on_the_results": {"notes": ["Another order lies about as low in the rougher runs, and the net moment is small, so the kind of order isn't decided.", "Through its 8 F, Na shares edges with 4 Na, 4 Hg and 4 Cd. Through its 8 F, Hg shares edges with 8 Na, 2 Hg and 2 Cd. Through its 8 F, Cd shares edges with 8 Na, 2 Hg and 2 Cd.", "Any gap is under 0.05 eV. Its Fermi level lies about 0.2 eV above a gap of about 0.3 eV, with 1 electron between them for every 12 atoms, and about 0.3 eV below a gap of about 0.4 eV, with 1 hole between them for every 12 atoms."]}, "run_times": {"relaxation_and_ground_state": ["The learned potential PET-MAD, first guess at the structure, which DFT may not use (12 atoms): 12 s on 4 vCPUs (AMD EPYC).", "r²SCAN single point (12 atoms, 60 k-points, spin-polarised): 76 s on 4 vCPUs (Intel Xeon).", "r²SCAN single point, 17 runs: from 10 s (12 atoms, 180 k-points, light settings) to 83 s (24 atoms, 320 k-points, spin-polarised) on 16 vCPUs, summing to 8.1 min.", "r²SCAN relaxation (12 atoms, 240 k-points, spin-polarised, 8 steps): 53 s on 16 vCPUs (Intel Xeon).", "r²SCAN single point with band energies, 3 runs (12 atoms, 640 k-points, spin-polarised): from 51 s (bands at 754 k-points) to 2.0 min (bands at 75 k-points) on 16 vCPUs, summing to 4.0 min.", "r²SCAN single point with density of states (12 atoms, 128 k-points, 1,024-point k-mesh for the density of states, spin-polarised): 42 s on 16 vCPUs (Intel Xeon).", "r²SCAN+SOC single point with density of states (12 atoms, 128 k-points, 1,024-point k-mesh for the density of states): 5.7 min on 16 vCPUs (Intel Xeon).", "Together these used 5.2 vCPU-hours."]}}